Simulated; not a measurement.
{"formula": "NbOI2Cl", "space_group": "C2", "property": "band gap", "method": {"name": "HSE06, without phonons or spin–orbit coupling, but for the values that name the coupling", "program": "dft", "known_error": "We have no test on such crystals, and in our tests on other compounds of early transition metals HSE06 was usually wider than the measured gap, mostly an edge of absorption, by 0.4 to 1.0 eV."}, "notes": ["HSE06's band edges were sought on its k-mesh, at points where the ground state's bands lie at or near their edges, and where its own levels pointed to a narrower gap. So a place that symmetry doesn't fix is usually taken from those bands, and is only rough.", "The change that spin–orbit coupling makes to the gap is from HSE06 made self-consistent with it.", "Coordinates of k are in the reciprocal axes of the conventional cell."], "values": {"band_gap_eV": 1.85, "gap_type": "indirect, but nearly direct", "valence_top_at": "Γ", "conduction_bottom_at": "near k = (0.87, 0.07, 0.02)", "least_direct_gap_eV": 1.88, "least_direct_gap_at": "near k = (0.25, 0, 0.03)", "band_gap_with_spin_orbit_eV": 1.72, "least_direct_gap_with_spin_orbit_eV": 1.74}, "structure": {"cell": {"a": 14.323, "b": 3.888, "c": 11.782, "beta": 117.94}, "sites": [["Nb", "4c", 0.1125, 0, 0.1791], ["O", "4c", 0.1054, 0.5343, 0.1688], ["I", "4c", 0.1047, 0.0396, 0.4001], ["I", "4c", 0.1802, 0.5404, 0.7372], ["Cl", "4c", 0.0872, 0.0463, 0.9495]], "relaxed_in": "r²SCAN+rVV10", "starting_structure": "a calculated one, made by putting other elements into a structure from the Materials Project or the Crystallography Open Database and relaxing it with the learned potential PET-OMat"}, "ground_state": {"method": "r²SCAN+rVV10", "program": "dft", "energy_above_hull_meV_per_atom": 2, "band_gap_eV": 1.32, "band_gap_with_spin_orbit_eV": 1.21, "magnetic_order": "none"}, "run_times": {"this_property": ["HSE06 single point with band energies, 2 runs (10 atoms): 20 s (24 k-points, bands at 4 k-points) and 41 s (54 k-points, bands at 7 k-points) on 16 vCPUs (Intel Xeon).", "HSE06+SOC single point with band energies (10 atoms, 24 k-points, bands at 4 k-points): 3.1 min on 16 vCPUs (Intel Xeon).", "Together these used 66 vCPU-minutes."]}}